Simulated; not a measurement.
{"formula": "Mg3Ru2PdSn3", "space_group": "P-62m", "property": "Mössbauer parameters", "of": {"nucleus": "99Ru"}, "method": {"name": "r²SCAN", "program": "dft", "known_error": "In our tests its isomer shifts missed 11 measured ones by 0.06 mm/s on average, of a range of 1.9."}, "notes": ["The parameters are for atoms at rest. Velocities are for the γ ray of 89.4 keV. The coupling is eQVzz, for the excited level's tabulated quadrupole moment Q of +231 mb (Stone, IAEA, INDC(NDS)-0833, 2021).", "The isomer shift is against Ru metal, from the density at the nucleus by a straight line that is fitted to the measured shifts of 11 sites. Four of those are complex ions, which we calculated in salts of our own choice. We haven't compared this nucleus's calculated couplings with measured ones.", "Spin–orbit coupling is left out, which can move the gradients at and beside Sn. In our tests it moved some heavy elements' by next to nothing, and Bi's in Bi₂Se₃ by over half."], "structure": {"cell": {"a": 7.485, "c": 3.283}, "sites": [["Mg", "3f", 0.2749, 0, 0], ["Ru", "2c", "1/3", "2/3", 0], ["Pd", "1b", 0, 0, 0.5], ["Sn", "3g", 0.6168, 0, 0.5]], "relaxed_in": "r²SCAN", "starting_structure": "a calculated one from the Alexandria database"}, "values": {"sites": {"Ru": {"isomer_shift_mm_per_s": -0.66, "quadrupole_coupling_mm_per_s": 0.5, "Vzz_1e21_V_per_m2": 6.43, "asymmetry": 0, "Vzz_axis": "along c"}}}, "ground_state": {"method": "r²SCAN", "program": "dft", "energy_above_hull_meV_per_atom": 80, "magnetic_order": "none"}, "notes_on_the_results": {"notes": ["By Löwdin's projections, Ru's d orbitals hold 7.79 electrons, and dxy + dx²−y² − (dxz + dyz)/2 − dz² is +0.35, with z along the axis of Vzz. These counts move charge from anions to cations, so they compare only between sites with like neighbours, and to about 0.03 electron. A positive imbalance makes Vzz more positive, but uneven p orbitals, which aren't counted, often outweigh it."]}, "run_times": {"this_property": ["r²SCAN single point with electric field gradients (9 atoms, 3,025 k-points): 19 s on 16 vCPUs (AMD EPYC).", "r²SCAN single point with electric field gradients (9 atoms, 1,539 k-points): 42 s on 4 vCPUs (Intel Xeon).", "r²SCAN single point (9 atoms, 735 k-points): 34 s on 4 vCPUs (Intel Xeon).", "Together these used 10 vCPU-minutes."]}}